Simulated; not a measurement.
{"formula": "Cd2OS", "space_group": "Cmc2_1", "property": "dielectric response", "method": {"name": "r²SCAN perturbation theory, at 0 K", "program": "dft", "known_error": "In our tests against measurements, in r²SCAN, electronic permittivities of main-group and closed-shell compounds were typically 4% too high (65 crystals), and static ones under 20 were 4% off (85, mostly measured at room temperature)."}, "notes": ["In our tests on crystals that have gaps under 1.5 eV and no Pb or Bi, the electronic permittivity was up to 40% off.", "The indices and the reflectance, at normal incidence, hold well below the gap and above the vibrations, and the polarisability is by Clausius and Mossotti's relation. A single permittivity is a mean over directions, and the single index and the reflectance follow from the mean electronic permittivity. The principal indices are listed lowest first, and the birefringence is their spread.", "Tensors have x along a and y in the plane of a and b, and a Born tensor is that of the atom at its site's listed position, with a row for each direction of the field. An element's sites are numbered in the structure's order.", "The listed frequencies are harmonic, at Γ and transverse, with each degenerate set given once. Stability away from Γ wasn't calculated.", "The static permittivity is for a cell that keeps its shape, so it leaves out any part from a piezoelectric strain.", "The remaining notes are on the crystal's structure and ground state.", "The gap of an oxide of Zn, Cd, In or tetravalent Sn in r²SCAN is often half the real one."], "caution": "Some of these results are doubtful; see the notes after them.", "values": {"static_permittivity": 13.5, "electronic_permittivity": 6.38, "ionic_permittivity": 7.11, "refractive_index": 2.53, "principal_refractive_indices": [2.481, 2.514, 2.584], "birefringence": 0.103, "reflectance_below_the_gap": 0.187, "electronic_polarisability_Å3_per_formula_unit": 11.6, "static_permittivity_tensor": [[14.6, 0, 0], [0, 13.4, 0], [0, 0, 12.5]], "electronic_permittivity_tensor": [[6.68, 0, 0], [0, 6.32, 0], [0, 0, 6.16]], "born_charges_e": [{"site": "Cd1", "mean": 2.36, "tensor": [[2.15, 0, 0], [0, 2.69, -0.04], [0, -0.09, 2.25]]}, {"site": "Cd2", "mean": 2.5, "tensor": [[2.72, 0, 0], [0, 2.32, 0.01], [0, 0.13, 2.46]]}, {"site": "O", "mean": -2.51, "tensor": [[-2.1, 0, 0], [0, -2.93, -0.27], [0, 0.05, -2.49]]}, {"site": "S", "mean": -2.36, "tensor": [[-2.77, 0, 0], [0, -2.09, 0.13], [0, 0.04, -2.22]]}], "infrared_active_frequencies_cm-1": [46, 72, 76, 95, 128, 144, 165, 190, 198, 211, 252, 257, 301, 386, 412, 465, 466], "permittivity_that_each_adds": [0.02, 0.16, 0.01, 0.05, 0.12, 0.01, 0.22, 1.88, 1.35, 1.14, 0.27, 0.23, 0.73, 0.39, 0.2, 0.04, 0.28], "other_optical_frequencies_cm-1": [50, 55, 200, 296], "highest_polar_longitudinal_frequency_cm-1": 512}, "structure": {"cell": {"a": 3.66, "b": 13.643, "c": 6.087}, "sites": [["Cd", "4a", 0, 0.0644, 0], ["Cd", "4a", 0, 0.3306, 0.0594], ["O", "4a", 0, 0.0795, 0.6419], ["S", "4a", 0, 0.3188, 0.6351]], "relaxed_in": "r²SCAN", "starting_structure": "a calculated one from the Open Quantum Materials Database"}, "ground_state": {"method": "r²SCAN", "program": "dft", "energy_above_hull_meV_per_atom": 94, "magnetic_order": "none"}, "notes_on_the_results": {"notes": ["The k-mesh may be coarse for the vibrations. It wasn't refined further, since a small error in their forces would change the static permittivity by under 4%.", "The least direct gap is only 0.59 eV in r²SCAN, whose gaps are usually too narrow, so the electronic permittivity and the figures that grow with it may be too large. In our tests r²SCAN's ε∞ was 7% above measurement in GaAs, but 29% in Cu₂O, whose band edge has d states.", "Of the 7.11 that the ions add to the mean permittivity, 1.88 comes from the vibration at 190 cm⁻¹ (kinetic energy 84% S and 16% Cd), 1.35 from that at 198 cm⁻¹ (82% S and 17% Cd) and 1.14 from that at 211 cm⁻¹ (83% S and 15% Cd). The lowest vibration that adds 0.1 or more is at 72 cm⁻¹ (91% Cd), and adds 0.16. The polar vibrations' mean frequency, weighted by what each adds and taken over inverse squares, is 194 cm⁻¹. That leaves out those under 72 cm⁻¹, which together add only 0.02.", "The lowest optical vibration's kinetic energy is 90% Cd, and the highest one's 93% O.", "The remaining notes are on the crystal's structure and ground state.", "Another structure of this formula, one from Alexandria in space group I-42d, lies 22 meV per atom below the crystal."]}, "run_times": {"this_property": ["r²SCAN DFPT Γ-point phonons, permittivity and Born charges with their ground state (8 atoms, 240 k-points, further k-points of its own for the field's response): 2.1 min on 16 vCPUs (Intel Xeon)."]}}